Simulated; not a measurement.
{"formula": "Ag3Au6In", "space_group": "P2_1/m", "property": "electric field gradients and quadrupole couplings", "method": {"name": "r²SCAN", "program": "dft", "known_error": "In our tests on 74 crystals, 83 quadrupole couplings of various elements lay typically 10% from the measured ones, and within 25% four times in five, though small ones can be far off."}, "notes": ["The gradients are for atoms at rest. Vzz is the tensor's principal value of largest size. A coupling is the size of eQVzz/h, for the isotope's tabulated quadrupole moment Q (Stone, IAEA, INDC(NDS)-0833, 2021). A site's number counts its element's sites in the structure's order. The gradients are calculated with harder PAW data than usual, which can change the gradients at elements other than Au by about a tenth.", "Spin–orbit coupling is left out, which can move the gradients at and beside Au and In. In our tests it moved some heavy elements' by next to nothing, and Bi's in Bi₂Se₃ by over half."], "caution": "Some of these results are doubtful; see the notes after them.", "structure": {"cell": {"a": 9.296, "b": 4.145, "c": 9.274, "beta": 91.12}, "sites": [["Ag", "2e", 0.0517, 0.25, 0.3993], ["Ag", "2e", 0.2488, 0.25, 0.0075], ["Ag", "2e", 0.8455, 0.25, 0.7982], ["Au", "2e", 0.138, 0.25, 0.7052], ["Au", "2e", 0.3553, 0.25, 0.3083], ["Au", "2e", 0.5506, 0.25, 0.9015], ["Au", "2e", 0.6598, 0.25, 0.1908], ["Au", "2e", 0.7541, 0.25, 0.4981], ["Au", "2e", 0.9537, 0.25, 0.0965], ["In", "2e", 0.4358, 0.25, 0.616]], "relaxed_in": "r²SCAN", "starting_structure": "a calculated one from the Alexandria database"}, "values": {"sites": {"Ag1": {"Vzz_1e21_V_per_m2": 1.16, "asymmetry": 0.98}, "Ag2": {"Vzz_1e21_V_per_m2": 1.44, "asymmetry": 0.49}, "Ag3": {"Vzz_1e21_V_per_m2": -1.6, "asymmetry": 0.83}, "In": {"Vzz_1e21_V_per_m2": -4.24, "asymmetry": 0.65, "isotope": "115In", "quadrupole_coupling_size_MHz": 79.2, "highest_NQR_line_MHz": 12.7}}}, "ground_state": {"method": "r²SCAN", "program": "dft", "energy_above_hull_meV_per_atom": 23, "magnetic_order": "none"}, "notes_on_the_results": {"notes": ["At Au1, a coarser mesh of k-points changes the gradient by 9%.", "At Au2, a coarser mesh of k-points changes the gradient by 11%.", "At Au3, a coarser mesh of k-points changes the gradient by 21%.", "At Au4, a coarser mesh of k-points changes the gradient by 9%.", "At Au5, a coarser mesh of k-points changes the gradient by 6%.", "At Au6, a coarser mesh of k-points changes the gradient by 5%.", "By Löwdin's projections, Au2's d orbitals hold 9.74 electrons, and dxy + dx²−y² − (dxz + dyz)/2 − dz² is +0.01, with z along the axis of Vzz; Au4's d orbitals hold 9.76 electrons, and dxy + dx²−y² − (dxz + dyz)/2 − dz² is −0.02, with z along the axis of Vzz; Au5's d orbitals hold 9.75 electrons, and dxy + dx²−y² − (dxz + dyz)/2 − dz² is 0.00, with z along the axis of Vzz. These counts move charge from anions to cations, so they compare only between sites with like neighbours, and to about 0.03 electron. A positive imbalance makes Vzz more positive, but uneven p orbitals, which aren't counted, often outweigh it.", "At Ag1, Ag2, Ag3 and In, a coarser mesh of k-points may change the gradient by up to a quarter, or by 0.04 × 10²¹ V/m² where it is small.", "Where the asymmetry is near 1, Vzz's sign and axis say little."]}, "run_times": {"this_property": ["r²SCAN single point with electric field gradients, 2 runs (20 atoms, 800 eV cutoff): 43 s (252 k-points) and 5.0 min (500 k-points) on 16 vCPUs.", "r²SCAN single point (20 atoms, 252 k-points): 50 s on 16 vCPUs (Intel Xeon).", "Together these used 1.7 vCPU-hours."]}}